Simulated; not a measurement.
{"formula": "Li4SnO4", "space_group": "Cmcm", "property": "refractive index and optical absorption", "method": {"name": "r²SCAN by independent particles, moved to HSE06's gap, without excitons, local fields, phonons or spin–orbit coupling", "program": "dft", "known_error": "In our tests on 54 crystals with direct gaps over 1.2 eV, it missed the refractive index measured below the gap by 3% on average, while Abbe numbers were about a quarter too high, and absorption near the edge was often only half the measured."}, "notes": ["The remaining notes are on the crystal's structure and ground state.", "The gap in r²SCAN is typically 20 to 30% too narrow, by our tests."], "values": {"refractive_index_at_long_wavelengths": 1.74, "electronic_permittivity": 3.03, "refractive_index_at_589_nm": 1.77, "refractive_index_at_589_nm_by_polarisation": {"along a": 1.8, "along b": 1.75, "along c": 1.76}, "birefringence_at_long_wavelengths": 0.049, "birefringence_at_589_nm": 0.051, "abbe_number": 33, "onset_of_direct_absorption_at_1_per_μm_eV": 4.52, "onset_above_band_gap_eV": 0.02, "onset_of_direct_absorption_at_10_per_μm_eV": 4.91, "direct_absorption_at_589_nm_per_μm": 0, "efficiency_of_an_ideal_solar_cell_0.5_μm_thick_by_direct_absorption_percent": 0.0}, "structure": {"cell": {"a": 8.137, "b": 7.262, "c": 6.357}, "sites": [["Li", "8e", 0.1564, 0, 0], ["Li", "8g", 0.1448, 0.2605, 0.25], ["Sn", "4c", 0, 0.6508, 0.25], ["O", "8f", 0, 0.2049, 0.0117], ["O", "8g", 0.2127, 0.5219, 0.25]], "relaxed_in": "r²SCAN", "starting_structure": "a calculated one from the Open Quantum Materials Database"}, "ground_state": {"method": "r²SCAN", "program": "dft", "energy_above_hull_meV_per_atom": 32, "magnetic_order": "none"}, "notes_on_the_results": {"notes": ["Every transition is moved up by 1.10 eV, which makes the least direct gap 4.50 eV, as in HSE06. That is also its band gap.", "The transition across r²SCAN's least direct gap, at Γ, is allowed: its Kane energy 2|p|²/m is 3.13 eV, as a mean over polarisations (0.00 along a, 5.2 along b and 4.2 along c). That is summed over the 2 transitions within about 0.03 eV of the lowest.", "Some polarisation reaches 1 per μm at 4.51 eV, and at 4.67 eV all of them do, a spread of 0.16 eV. By axis, it is first reached at 4.67 eV along a, 4.52 eV along b and 4.51 eV along c.", "Up to 12 eV, the mean ε₂, smoothed by 0.1 eV, has peaks of 2.4 at 7.3 eV, 3.4 at 9.4 eV and 3.3 at 10.6 eV.", "The onsets share the error of HSE06's gap. In our tests on crystals other than halides to which it gave 4 to 6 eV, HSE06 missed 14 measured band gaps by 0.4 eV on average, nearly always too narrow, and 28 edges of absorption by as much, either way."]}, "run_times": {"this_property": ["HSE06 single point (18 atoms, 32 k-points): 13 s on 16 vCPUs (Intel Xeon).", "r²SCAN single point with independent-particle optics (18 atoms, 96 k-points, 48-point k-mesh for the optics, 96 bands, k·p interpolation between the k-points): 65 s on 4 vCPUs (Intel Xeon).", "r²SCAN single point with independent-particle optics (18 atoms, 96 k-points, 1 k-point for the optics, 27 empty bands): 15 s on 4 vCPUs (Intel Xeon).", "Together these used 8.8 vCPU-minutes."]}}